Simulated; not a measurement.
{"formula": "BaIn4", "space_group": "I4/mmm", "property": "phonon spectrum", "method": {"name": "harmonic phonons by finite displacements in r²SCAN", "program": "The DFT code for the forces and phonopy 4.13 for the interpolation, with our own scripts for the force constants and sums", "known_error": "In our tests on crystals that r²SCAN makes metals without moments, the entropy at 298 K was typically 2% from the measured one and at worst 13% too low (13 crystals), the highest optical frequency at Γ, without any longitudinal shift, typically 4% and at worst 14% (14), and the zone's boundary wasn't tested."}, "notes": ["The force constants are from frozen waves at 10 distinct wavevectors, on a superlattice that is at least 14 Å across. The softest waves were calculated again with more k-points.", "The electrons are smeared by 0.15 eV, which weakens any anomaly that comes from the Fermi surface.", "The sums over the modes are given whether or not the crystal survives to each temperature, and leave out anharmonicity, thermal expansion and the electrons' part.", "The k-points can move a metal's low modes far: in our tests a denser mesh raised one by half in one metal, and made a large imaginary one real in another.", "An instability that the Fermi surface causes between the calculated wavevectors could be missed, as could a weak one to a uniform strain.", "The Debye temperature is that of a Debye spectrum with the same mean frequency, and can lie far from the usual one, which rests on the sound waves.", "Wavevectors q are in the reciprocal axes of the conventional cell."], "caution": "Some of these results are doubtful; see the notes after them.", "structure": {"cell": {"a": 5.006, "c": 12.103}, "sites": [["Ba", "2a", 0, 0, 0], ["In", "4d", 0, 0.5, 0.25], ["In", "4e", 0, 0, 0.3828]], "relaxed_in": "r²SCAN", "starting_structure": "a calculated one from the Materials Project"}, "values": {"has_imaginary_modes": null, "highest_frequency_cm-1": 170, "optical_frequencies_at_gamma_cm-1": [10, 10, 63, 70, 70, 91, 117, 117, 132, 132, 132, 161], "frequencies_at_zone_boundary_cm-1": {"q = (0, 0, 1)": [22, 22, 40, 40, 60, 65, 65, 86, 88, 96, 117, 117, 137, 137, 164], "q = (1/2, 0, 1/2)": [40, 41, 43, 52, 63, 65, 71, 76, 95, 116, 121, 125, 126, 129, 166], "q = (1/2, 1/2, 0)": [41, 42, 52, 64, 65, 69, 84, 84, 96, 103, 106, 124, 129, 137, 170]}, "dispersion_cm-1": {"(ζ, 0, 0)": {"ζ = 0": [0, 0, 0, 10, 10, 63, 70, 70, 91, 117, 117, 132, 132, 132, 161], "ζ = 1/4*": [25, 31, 32, 48, 48, 58, 68, 69, 88, 119, 119, 126, 130, 133, 163], "ζ = 1/2": [42, 42, 42, 58, 60, 64, 72, 74, 93, 118, 119, 125, 126, 129, 166], "ζ = 3/4*": [36, 36, 41, 50, 64, 67, 68, 83, 88, 99, 119, 124, 129, 133, 165], "ζ = 1": [22, 22, 40, 40, 60, 65, 65, 86, 88, 96, 117, 117, 137, 137, 164]}, "(ζ, ζ, 0)": {"ζ = 0": [0, 0, 0, 10, 10, 63, 70, 70, 91, 117, 117, 132, 132, 132, 161], "ζ = 1/8*": [17, 22, 30, 34, 35, 60, 69, 69, 89, 116, 120, 128, 130, 134, 162], "ζ = 1/4": [31, 41, 45, 57, 60, 62, 68, 71, 86, 113, 122, 124, 125, 135, 165], "ζ = 3/8*": [39, 43, 52, 61, 65, 68, 77, 85, 88, 109, 110, 123, 128, 136, 168], "ζ = 1/2": [41, 42, 52, 64, 65, 69, 84, 84, 96, 103, 106, 124, 129, 137, 170]}, "(0, 0, ζ)": {"ζ = 0": [0, 0, 0, 10, 10, 63, 70, 70, 91, 117, 117, 132, 132, 132, 161], "ζ = 1/4": [8, 8, 22, 25, 25, 67, 69, 69, 91, 117, 117, 127, 134, 134, 163], "ζ = 1/2": [9, 9, 31, 31, 41, 67, 67, 71, 88, 116, 116, 118, 135, 135, 163], "ζ = 3/4*": [19, 19, 38, 38, 55, 66, 66, 79, 88, 106, 116, 116, 136, 136, 164], "ζ = 1": [22, 22, 40, 40, 60, 65, 65, 86, 88, 96, 117, 117, 137, 137, 164]}}, "density_of_states": {"bin_width_cm-1": 10, "percent_of_modes": [0, 1, 2, 7, 11, 7, 17, 6, 7, 3, 4, 7, 15, 7, 0, 0, 7]}, "mean_frequency_cm-1": 88, "mean_frequency_by_element_cm-1": {"Ba": 64, "In": 93}, "debye_temperature_of_the_mean_frequency_K": 168, "widest_gap_cm-1": 24, "branch_groups": [{"branches": 14, "range_cm-1": [0, 137], "kinetic_energy_percent": {"In": 79, "Ba": 21}}, {"branches": 1, "range_cm-1": [161, 170], "kinetic_energy_percent": {"In": 100}}], "zero_point_energy_meV_per_atom": 16.3, "vibrational_free_energy_meV_per_atom": {"50 K": 14, "100 K": 5, "200 K": -29, "298 K": -74, "600 K": -259, "1000 K": -565}, "vibrational_entropy_J_per_K_mol_atoms": {"50 K": 10.9, "100 K": 23.8, "200 K": 39.8, "298 K": 49.5, "600 K": 66.8, "1000 K": 79.5}, "isochoric_heat_capacity_J_per_K_mol_atoms": {"50 K": 15.2, "100 K": 21.5, "200 K": 24.0, "298 K": 24.5, "600 K": 24.8, "1000 K": 24.9}, "isochoric_specific_heat_at_298_K_J_per_g_K": 0.205, "mean_on_site_force_constant_N_per_m": {"Ba": 36, "In": 70}, "rms_displacement_along_one_axis_at_298_K_Å": null, "rms_displacement_along_one_axis_at_0_K_Å": null, "rms_displacement_by_axis_at_298_K_Å": null}, "ground_state": {"method": "r²SCAN", "program": "dft", "energy_above_hull_meV_per_atom": 0, "magnetic_order": "none"}, "notes_on_the_results": {"notes": ["No mode is imaginary at the wavevectors that were calculated. Between them the interpolation dips to 9i cm⁻¹ in a few modes, which is probably its own error. Calculated directly at q = (0, 0, 1/4), where it gave 9i, the lowest mode is 8 cm⁻¹.", "The mode of 10 cm⁻¹ at Γ is within the calculation's noise of zero, and so might be imaginary.", "The zone's boundary is listed only where a wave doubles the cell. The softest mode there has 86% of its kinetic energy on In and 14% on Ba, and moves the atoms mostly perpendicular to c. In moves furthest.", "The displacements are unsettled and may be far off, and the sums at 50 to 200 K are less sure than the rest, since they rest on the longest waves, which the interpolation makes too soft.", "The dispersion's lines are in the reciprocal axes of the conventional cell, and run from Γ up to the wave that doubles the primitive cell. A point with * is interpolated, which is least sure for the lowest branches, and can make a real mode imaginary. Here the interpolation may well make the lowest modes too soft.", "The remaining notes are on the crystal's structure and ground state.", "Learned potentials relaxed some other structures of this formula and put them higher, and DFT didn't calculate them, so one may still be lower."]}, "run_times": {"this_property": ["r²SCAN single point, 3 runs (5 atoms): from 17 s (576 k-points) to 28 s (2,048 k-points) on 4 vCPUs (AMD EPYC), summing to 63 s.", "r²SCAN single point, 39 runs: from 13 s (5 atoms, 576 k-points) to 2.9 min (40 atoms, 98 k-points) on 16 vCPUs (AMD EPYC), summing to 30 min.", "phonopy, phonon spectrum and thermal properties from given force constants (5 atoms): 2 s on 4 vCPUs (AMD EPYC).", "phonopy, phonon density of states from given force constants (5 atoms): 2 s on 4 vCPUs (AMD EPYC).", "phonopy, phonon dispersion from given force constants (5 atoms): 1 s on 4 vCPUs (AMD EPYC).", "Together these used 8.2 vCPU-hours."]}}